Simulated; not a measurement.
{"formula": "NaAg2GaF6", "space_group": "P2_1/c", "property": "orbital make-up of the electronic states", "method": {"name": "r²SCAN, with Löwdin's projections of the states", "program": "our DFT code", "known_error": "In our tests on 61 crystals, our DFT code and VASP agreed within 0.05 eV on a centre and 1 point on a share nine times in ten, but another choice of orbitals often changes a share by 10 to 60% of itself, and typically moves a centre by 0.1 eV, or by 0.3 for an early metal's d and 0.7 for a metal's p."}, "notes": ["Our DFT code projects the states on free atoms' orbitals, made orthogonal by Löwdin's method, and our own script averages over energy, so counts and shares are approximate.", "A shell's centre is the mean energy of the middle 80% of its filled states, over all its element's atoms, and its marks are the means around their 10% and 90% points. Its count includes its share of the bonds, so a formally empty shell has one too.", "What a shell has below the lowest energy that is counted, as in the 2s bands of N, O and F, is left out, so its count can be short.", "Energies are from the valence-band top, and states are counted down to −12 eV, or −17 for Ga 4s. A shell may have gaps between its marks, so its centre is a mean and needn't be a level. Weight in a distant band can pull a mark far out, and the centre too.", "The shares of the highest filled and the lowest empty state are means over any states that are degenerate with them. Those within 0.3 eV can differ, since a flatter band nearby can outweigh that state.", "The remaining notes are on the crystal's structure and ground state.", "r²SCAN puts Cu's and Ag's filled d levels too high, so such a compound's gap is typically 1 to 2 eV too narrow, and can close."], "caution": "Some of these results are doubtful; see the notes after them.", "structure": {"cell": {"a": 5.654, "b": 5.72, "c": 9.793, "beta": 125.35}, "sites": [["Na", "2a", 0, 0, 0], ["Ag", "4e", 0.2376, 0.0395, 0.7487], ["Ga", "2d", 0.5, 0, 0.5], ["F", "4e", 0.1905, 0.1925, 0.4558], ["F", "4e", 0.2614, 0.7331, 0.4468], ["F", "4e", 0.3647, 0.0289, 0.2726]], "relaxed_in": "r²SCAN", "starting_structure": "a calculated one from the Alexandria database"}, "values": {"filled_shells": {"Ag 4d": {"electrons_per_atom": 10.0, "centre_eV": -0.44, "lower_mark_eV": -2.0, "upper_mark_eV": -0.1}, "Ga 4s": {"electrons_per_atom": 0.4, "centre_eV": -6.74, "lower_mark_eV": -6.8, "upper_mark_eV": -6.7}, "Ga 4p": {"electrons_per_atom": 0.6, "centre_eV": -4.93, "lower_mark_eV": -5.2, "upper_mark_eV": -3.6}, "F 2p": {"electrons_per_atom": 5.6, "centre_eV": -3.57, "lower_mark_eV": -5.3, "upper_mark_eV": -2.2}}, "shares_within_0.3_eV_of_the_valence_band_top_percent": {"Ag 4d": 84, "F 2p": 15, "the rest": 1}, "shares_within_0.3_eV_of_the_conduction_band_bottom_percent": {"Ga 4s": 5, "F 2p": 4, "the rest": 91}, "shares_of_the_highest_filled_state_percent": {"Ag 4d": 80, "F 2p": 19, "the rest": 1}, "shares_of_the_lowest_empty_state_percent": {"Ga 4s": 5, "F 2p": 2, "the rest": 93}}, "ground_state": {"method": "r²SCAN", "program": "our DFT code", "energy_above_hull_meV_per_atom": 0, "magnetic_order": "none"}, "notes_on_the_results": {"notes": ["The rest of the states lies in shells that aren't named, such as most elements' outer s, or in no orbital, as between the atoms. At the conduction-band bottom it is so large that the named shells are a poor description. Most metals' empty p shells aren't projected on, so their neighbours' counts and shares take in part of that weight."]}, "run_times": {"this_property": ["Our DFT code, r²SCAN single point with density of states (20 atoms, 100 k-points, 700-point k-mesh for the density of states): 56 s on 16 vCPUs (Intel Xeon)."]}}